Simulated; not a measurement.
{"formula": "CrMn3Ir12", "space_group": "P4/mmm", "property": "electric field gradients and quadrupole couplings", "method": {"name": "r²SCAN", "program": "dft", "known_error": "These runs use the DFT code's usual PAW data, as the ground state did."}, "notes": ["The gradients are for atoms at rest. Vzz is the tensor's principal value of largest size. A coupling is the size of eQVzz/h, for the isotope's tabulated quadrupole moment Q (Stone, IAEA, INDC(NDS)-0833, 2021). A site's number counts its element's sites in the structure's order.", "Spin–orbit coupling is left out, which can move the gradients at and beside Ir. In our tests it moved some heavy elements' by next to nothing, and Bi's in Bi₂Se₃ by over half.", "The gradients are those of the magnetic state, whose order, uneven filling of the orbitals or slight distortion can give a site a gradient or an asymmetry that the structure's symmetry forbids. Where it makes a site's atoms differ, the largest is given. An NQR line leaves out the hyperfine field of that order, which would split it.", "The remaining notes are on the crystal's structure and ground state.", "r²SCAN puts the magnetic metals Cr, Fe and Co too low in energy beside many of their compounds, so one that has been made can seem unstable, most of all where that element is among its competing phases.", "r²SCAN can give a metal moments that are too large, or that the real one lacks, and can choose the wrong order."], "caution": "Some of these results are doubtful; see the notes after them.", "values": {"sites": {"Cr": {"Vzz_1e21_V_per_m2": -0.43, "asymmetry": 0.0, "isotope": "53Cr", "quadrupole_coupling_size_MHz": 1.58, "highest_NQR_line_MHz": 0.788}, "Mn1": {"Vzz_1e21_V_per_m2": -1.32, "asymmetry": 0.0, "isotope": "55Mn", "quadrupole_coupling_size_MHz": 10.5, "highest_NQR_line_MHz": 3.16}, "Mn2": {"Vzz_1e21_V_per_m2": -1.01, "asymmetry": 0.0, "isotope": "55Mn", "quadrupole_coupling_size_MHz": 8.08, "highest_NQR_line_MHz": 2.42}, "Ir1": {"Vzz_1e21_V_per_m2": -4.84, "asymmetry": 0.0, "Vzz_axis": "along c", "isotope": "191Ir", "quadrupole_coupling_size_MHz": 95.5, "highest_NQR_line_MHz": 47.7}, "Ir2": {"Vzz_1e21_V_per_m2": -6.26, "asymmetry": 0.0, "Vzz_axis": "along c", "isotope": "191Ir", "quadrupole_coupling_size_MHz": 123, "highest_NQR_line_MHz": 61.7}, "Ir3": {"Vzz_1e21_V_per_m2": -5.5, "asymmetry": 0.0, "Vzz_axis": "along c", "isotope": "191Ir", "quadrupole_coupling_size_MHz": 109, "highest_NQR_line_MHz": 54.3}, "Ir4": {"Vzz_1e21_V_per_m2": -4.16, "asymmetry": 0.34, "Vzz_axis": "at right angles to c", "isotope": "191Ir", "quadrupole_coupling_size_MHz": 82.1, "highest_NQR_line_MHz": 41.8}, "Ir5": {"Vzz_1e21_V_per_m2": -3.03, "asymmetry": 0.04, "Vzz_axis": "at right angles to c", "isotope": "191Ir", "quadrupole_coupling_size_MHz": 59.7, "highest_NQR_line_MHz": 29.9}}}, "structure": {"cell": {"a": 3.81, "c": 15.299}, "sites": [["Cr", "1a", 0, 0, 0], ["Mn", "1b", 0, 0, 0.5], ["Mn", "2g", 0, 0, 0.2489], ["Ir", "1c", 0.5, 0.5, 0], ["Ir", "1d", 0.5, 0.5, 0.5], ["Ir", "2h", 0.5, 0.5, 0.2494], ["Ir", "4i", 0, 0.5, 0.1229], ["Ir", "4i", 0, 0.5, 0.3746]], "relaxed_in": "r²SCAN", "starting_structure": "a calculated one from the Alexandria database"}, "ground_state": {"method": "r²SCAN", "program": "dft", "energy_above_hull_meV_per_atom": 16, "magnetic_order": "ferrimagnetic"}, "notes_on_the_results": {"notes": ["At Ir5, a coarser mesh of k-points changes the gradient by 6%.", "By Löwdin's projections in the DFT code, Ir1's d orbitals hold 7.85 electrons, and dxy + dx²−y² − (dxz + dyz)/2 − dz² is +0.06, with z along the axis of Vzz; Ir2's d orbitals hold 7.95 electrons, and dxy + dx²−y² − (dxz + dyz)/2 − dz² is +0.08, with z along the axis of Vzz; Ir3's d orbitals hold 7.94 electrons, and dxy + dx²−y² − (dxz + dyz)/2 − dz² is +0.10, with z along the axis of Vzz. These counts move charge from anions to cations, so they compare only between sites with like neighbours, and to about 0.03 electron. A positive imbalance makes Vzz more positive, but uneven p orbitals, which aren't counted, often outweigh it.", "The gradient at Ir1, Ir2, Ir3, Ir4 and Ir5 is less sure than the known error says.", "At Cr, Mn1 and Mn2, a coarser mesh of k-points may change the gradient by up to a quarter, or by 0.04 × 10²¹ V/m² where it is small."]}, "run_times": {"this_property": ["r²SCAN single point with electric field gradients (16 atoms, 864 k-points, spin-polarised): 2.2 min on 16 vCPUs (Intel Xeon).", "r²SCAN single point with electric field gradients on a coarser k-mesh as a check (16 atoms, 392 k-points, spin-polarised): 3.0 min on 4 vCPUs (Intel Xeon).", "r²SCAN single point (16 atoms, 972 k-points, spin-polarised): 98 s on 16 vCPUs (AMD EPYC).", "Together these used 73 vCPU-minutes."]}}